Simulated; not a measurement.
{"formula": "Dy4Te3S4", "space_group": "C2/m", "property": "refractive index and optical absorption", "method": {"name": "r²SCAN+rVV10 by independent particles, moved to HSE06's gap, without excitons, local fields, phonons or spin–orbit coupling", "program": "our DFT code"}, "notes": ["The onsets share the error of HSE06's gap. In our tests on six semiconductors with 4f electrons in the core, HSE06's gap was narrower than the measured one, mostly an edge of absorption, by 0.35 eV on average and by up to 0.6.", "Coordinates of k are in the reciprocal axes of the conventional cell.", "The remaining notes are on the crystal's structure and ground state.", "Dy is calculated as trivalent, with its 4f electrons held in the core, so their moment and levels are left out. Its PAW file is pslibrary's, regenerated with an added f projector that was set by agreement with VASP.", "The gap in r²SCAN+rVV10 is typically 20 to 30% too narrow, by our tests.", "The ground state's values with spin–orbit coupling are our DFT code's without it, plus the changes that VASP finds in r²SCAN, since our DFT code can't add it with our PAW files that hold 4f electrons in the core."], "caution": "Some of these results are doubtful; see the notes after them.", "values": {"refractive_index_at_long_wavelengths": 2.78, "electronic_permittivity": 7.75, "refractive_index_at_589_nm": 3.42, "refractive_index_at_589_nm_by_polarisation": {"along b": 2.85, "at 50° from a": 2.99, "at 37° from c": 4.26}, "birefringence_at_long_wavelengths": 0.405, "birefringence_at_589_nm": 1.405, "abbe_number": null, "onset_of_direct_absorption_at_1_per_μm_eV": 2.09, "onset_above_band_gap_eV": 0.03, "onset_of_direct_absorption_at_10_per_μm_eV": 2.26, "direct_absorption_at_589_nm_per_μm": 1.6, "efficiency_of_an_ideal_solar_cell_0.5_μm_thick_by_direct_absorption_percent": 20.2}, "structure": {"cell": {"a": 6.693, "b": 13.771, "c": 6.68, "beta": 103.2}, "sites": [["Dy", "8j", 0.2394, 0.3394, 0.744], ["Te", "2a", 0, 0, 0], ["Te", "4i", 0.3673, 0, 0.6348], ["S", "4g", 0, 0.2824, 0], ["S", "4h", 0, 0.2113, 0.5]], "relaxed_in": "r²SCAN+rVV10", "starting_structure": "a calculated one from the Materials Project"}, "ground_state": {"method": "r²SCAN+rVV10", "program": "our DFT code", "energy_above_hull_meV_per_atom": 0, "magnetic_order_without_4f_moments": "none"}, "notes_on_the_results": {"notes": ["Every transition is moved up by 0.41 eV, which makes the least direct gap 2.09 eV, as in HSE06. The band gap in HSE06 is 2.07 eV, and without phonons nothing is absorbed between the two.", "The transition across r²SCAN+rVV10's least direct gap, at the zone-boundary point k = (0, 0, 0.5), is allowed: its Kane energy 2|p|²/m is 2.05 eV, as a mean over polarisations.", "Some polarisation reaches 1 per μm at 2.09 eV, and at 2.50 eV all of them do, a spread of 0.40 eV. The first polarisation lies at 28° from c and the last along b, 90° apart.", "Up to 9 eV, the mean ε₂, smoothed, has peaks of 5.6 at 2.9 eV and 10 at 5.0 eV.", "Light of 589 nm lies above the direct gap, so the index there is the real part of a complex one, which we haven't tested and which can change fast with the wavelength. The mean index rises by 0.1124 from 656 to 486 nm, for an Abbe number of 21.6, which doesn't count, since the crystal absorbs at or near those wavelengths.", "Sunlight (AM1.5G) offers 13.1 mA/cm² above the band gap of 2.07 eV, of which a film 500 nm thick on a mirror, with no reflection at its front, absorbs 12.4. With only the radiative loss of a perfect absorber with that gap, a film's efficiency would be 20.2%.", "Local fields, which are strong in a molecule or a molecular ion, would lower the index most along its bonds, and can halve the birefringence. If p, d or f levels of Te form a band edge, spin–orbit coupling mixes them, which can shrink the spread between polarisations. The 4f electrons of Dy are held in the core, so every transition from or to them is missing, and the real crystal can absorb light below these onsets.", "Spin–orbit coupling, which is left out, narrows the least direct gap by an estimated 0.07 eV, and may move the onsets by as much."], "on_the_method": {"known_error": "We have no test with 4f electrons held in the core, and in our tests on 54 other crystals with direct gaps over 1.2 eV, it missed the refractive index measured below the gap by 3% on average."}}, "run_times": {"this_property": ["Our DFT code, HSE06 single point with band energies (11 atoms, 36 k-points, bands at 6 k-points): 2.3 min on 16 vCPUs (AMD EPYC).", "Our DFT code, r²SCAN+rVV10 single point with independent-particle optics, 2 runs (11 atoms, 60 k-points): 21 s (1 k-point for the optics, 41 empty bands) and 7.7 min (74 empty bands) on 4 vCPUs (AMD EPYC).", "Together these used 69 vCPU-minutes."]}}